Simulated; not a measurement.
{"formula": "Mg2Ag6Zn", "space_group": "P4_2/mnm", "property": "Bader charges", "method": {"name": "r²SCAN, with Bader's analysis of the density", "program": "our DFT code", "known_error": "In our tests on over 100 crystals, our DFT code's and VASP's mean charges of an element differed by 0.01 e in the median, and by about 0.3 e at most, in perchlorates, where our DFT code's match a calculation with all the electrons."}, "notes": ["Sites are numbered by element in the order of the structure's list, and are given only where an element's atoms differ by 0.05 e or more.", "A Bader charge is not an oxidation state: in a salt it's usually smaller, and in an alloy it also counts how the atoms share the space.", "Our own script averages the atoms' charges, and gives any maximum of the density on a bond between two like atoms of a non-metal or metalloid to those atoms.", "Electrons between the atoms, as in an electride, count as an atom's unless the density has a maximum there."], "structure": {"cell": {"a": 8.62, "c": 4.127}, "sites": [["Mg", "4f", 0.3179, 0.3179, 0], ["Ag", "4g", 0.3528, 0.6472, 0], ["Ag", "8i", 0.0115, 0.6695, 0], ["Zn", "2a", 0, 0, 0]], "relaxed_in": "r²SCAN", "starting_structure": "a calculated one from the Alexandria database"}, "values": {"mean_charges_e": {"Mg": 1.58, "Ag": -0.53, "Zn": 0.0}, "charges_of_unlike_sites_e": {"Ag1": -0.63, "Ag2": -0.47}, "mean_basin_volumes_Å3": {"Mg": 6.0, "Ag": 20.9, "Zn": 15.9}}, "ground_state": {"method": "r²SCAN", "program": "our DFT code", "energy_above_hull_meV_per_atom": 5, "magnetic_order": "none"}, "run_times": {"this_property": ["Our DFT code, r²SCAN single point with Bader charges (18 atoms, 300 k-points): 21 s on 16 vCPUs (Intel Xeon)."]}}